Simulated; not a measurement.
{"formula": "BaHgSbH", "space_group": "P3m1", "property": "band gap", "method": {"name": "HSE06, without phonons or spin–orbit coupling, but for the values that name the coupling", "program": "dft", "known_error": "In our tests on 27 semiconductors to which it gave under 1 eV, HSE06 missed the measured gap by 0.2 eV on average."}, "notes": ["The change that spin–orbit coupling makes to the gap is from HSE06 made self-consistent with it.", "The gap with the coupling is the one to compare with measurement.", "In our tests on 16 gaps under 4 eV, HSE06 with the coupling was 0.2 eV narrower than measured on average, and it can be 1 eV narrower in an ionic crystal.", "The remaining notes are on the crystal's structure and ground state.", "The ground state's two gaps alone don't show whether spin–orbit coupling has inverted the bands."], "caution": "Some of these results are doubtful; see the notes after them.", "values": {"band_gap_eV": 0.53, "gap_type": "direct", "valence_top_at": "A", "conduction_bottom_at": "A", "least_direct_gap_eV": 0.53, "band_gap_with_spin_orbit_eV": 0.3, "least_direct_gap_with_spin_orbit_eV": 0.3}, "structure": {"cell": {"a": 4.744, "c": 5.22}, "sites": [["Ba", "1a", 0, 0, 0], ["Hg", "1b", "1/3", "2/3", 0.4243], ["Sb", "1c", "2/3", "1/3", 0.5627], ["H", "1b", "1/3", "2/3", 0.0596]], "relaxed_in": "r²SCAN+rVV10", "starting_structure": "a calculated one from the Alexandria database"}, "ground_state": {"method": "r²SCAN+rVV10", "program": "dft", "energy_above_hull_meV_per_atom": 0, "band_gap_eV": 0.25, "band_gap_with_spin_orbit_eV": 0.07, "magnetic_order": "none"}, "notes_on_the_results": {"notes": ["In so narrow a gap the coupling may have inverted the bands, which this calculation doesn't check."]}, "run_times": {"this_property": ["HSE06 single point (4 atoms, 144 k-points): 16 s on 16 vCPUs (Intel Xeon).", "HSE06 single point with band energies (4 atoms, 144 k-points, bands at 3 k-points): 13 s on 16 vCPUs (AMD EPYC).", "HSE06+SOC single point (4 atoms, 144 k-points): 43 s on 16 vCPUs (Intel Xeon).", "HSE06+SOC single point with band energies, 2 runs (4 atoms, 144 k-points, bands at 3 k-points): 65 to 99 s each on 16 vCPUs.", "Together these used 63 vCPU-minutes."]}}